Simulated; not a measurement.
{"formula": "Pt7Ge2Sb", "space_group": "I4/mmm", "property": "optical response and colour of a metal", "method": {"name": "r²SCAN", "program": "dft", "known_error": "In our tests on 21 metals, its reflectance near 633 nm missed the measured one by 4 percentage points in the median, but by 19 to 28 in copper, TiN and AuAl₂, and in an earlier test by 38 in VN."}, "notes": ["The spectrum is that of independent particles, without local fields or spin–orbit coupling. The free electrons' damping isn't calculated, but taken as 0.1 eV. The transitions between bands are smeared by 0.1 eV, and their lifetimes, which would smooth peaks and dips, are left out.", "A reflectance is a flat surface's at normal incidence, and the colour is that of its mirror reflection in daylight. They and ε are means over polarisations. The film is free-standing and has that mean ε, and the sunlight is AM1.5G. The sphere is far smaller than the wavelength, and a value for a range is a mean over photon energy.", "The lowest plasmon is taken as the first energy at which ε₁ rises through zero with an ε₂ under 2, or under 5 if that zero is sharp. The strongest peak of energy loss can lie far higher. Over 8 eV ε₁ often grazes zero, so the plasmon can be many eV wide, and another zero could have counted. Its energy hasn't been tested against measurement."], "structure": {"cell": {"a": 3.98, "c": 20.964}, "sites": [["Pt", "2a", 0, 0, 0], ["Pt", "4d", 0, 0.5, 0.25], ["Pt", "8g", 0, 0.5, 0.1016], ["Ge", "4e", 0, 0, 0.1755], ["Sb", "2b", 0, 0, 0.5]], "relaxed_in": "r²SCAN", "starting_structure": "a calculated one from the Alexandria database"}, "values": {"unscreened_plasma_energy_of_free_electrons_eV": 3.89, "least_unscreened_plasma_energy_over_polarisations_eV": 3.0, "polarisation_of_plasmon_and_onset": "across c", "lowest_plasmon_eV": 17.25, "interband_onset_eV": null, "reflectance_percent": {"450 nm": 54, "550 nm": 58, "633 nm": 64, "650 nm": 65}, "permittivity_at_633_nm": {"ε1": -6.9, "ε2": 23}, "interband_ε2": {"0.5 eV": 39, "0.75 eV": 41, "1 eV": 48, "1.25 eV": 57, "1.5 eV": 40, "2 eV": 22, "3 eV": 16, "5 eV": 7.8}, "plasmonic_quality_−ε1/ε2_at_633_nm": 0.3, "colour_CIELAB": {"L*": 81, "a*": 2, "b*": 5, "C*": 5}, "sunlight_absorbed_by_an_opaque_piece_percent": 38, "daylight_through_a_10_nm_film_percent": 22, "width_of_hyperbolic_range_eV": 0.0, "absorption_of_a_small_sphere_in_water_um2_per_um3": {"400 to 700 nm": 14, "700 to 1350 nm": 3.1}, "mean_interband_ε2_from_800_to_2500_nm": 46}, "ground_state": {"method": "r²SCAN", "program": "dft", "energy_above_hull_meV_per_atom": 36, "magnetic_order": "none"}, "notes_on_the_results": {"notes": ["The free electrons' plasma energy is 3.89 eV (4.3 across c and 3.0 along c). The plasmon is given for light polarised across c, where the crystal conducts best. That polarisation's ε₁ first rises through zero at 0.76 eV, but with an ε₂ of 34 that is too damped to count as a plasmon. The lowest zero that is sharp, or has little loss, is the plasmon at 17.25 eV.", "Up to 8 eV, the mean ε₂ of the transitions between bands has a local peak of 56 at 1.2 eV. For light polarised across c, the ε₂ of the transitions between bands is already over 1 at 0.3 eV, the lowest energy that is looked at, so no onset is given. A clear window, in which it stays under 1 just above the plasmon, is looked for only where the plasmon lies under 5 eV.", "At 633 nm, by axis, ε is −2.5 + 26i across c and −16 + 18i along c. Depending on the polarisation, it reflects 60% across c and 72% along c, a contrast of 13 points by the unrounded values.", "The absorption of a small sphere of it in water has no strong, clear peak between 0.5 and 5 eV, but rises to 58 μm² per μm³ by 5 eV. The sphere's plasmon needs ε₁ near −3.5 and a small ε₂.", "From 5.86 eV to 6.81 eV, ε₁ is negative for one polarisation and positive for another, and that is the widest of several such stretches. But to count as hyperbolic it has to be larger in size than ε₂ in both, and no such range is 0.05 eV wide. Within that stretch it comes nearest at 6.72 eV, where ε is −0.73 + 6.4i across c and 0.93 + 7.8i along c."]}, "run_times": {"this_property": ["r²SCAN single point with independent-particle optics (10 atoms, 512 k-points, 171 bands, k·p interpolation between the k-points): 2.3 min on 4 vCPUs (Intel Xeon)."]}}